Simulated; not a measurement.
{"formula": "Ba2Ca2BiAsO", "space_group": "I4mm", "property": "lattice thermal conductivity", "of": {"temperature_K": 600}, "method": {"name": "the phonons' Boltzmann equation with three-phonon, four-phonon and isotope scattering, and wave-like tunnelling between branches, on forces from r²SCAN+rVV10", "program": "The DFT code, phono3py 4.13 and FourPhonon 1.3, with our own scripts for the force constants", "known_error": "In our test of r²SCAN near 300 K on 7 crystals with such strongly damped phonons, it was typically a factor of 1.4 from the measured value, and mostly too low."}, "notes": ["Bi and As are ordered here on sites with like surroundings, over which a real sample may mix them at random. The conductivity is the ordered model's. Scattering by disorder is left out, so the disordered alloy's may be several times lower, above all where it mixes unlike masses.", "The conductivity is a mean over directions, for the perfect lattice as it is at 0 K, whether or not that survives to this temperature.", "The force constants were fitted to the forces in 148 randomly displaced supercells, with Born charges found by perturbation theory with r²SCAN.", "The strongest bonds set the cubic forces' share, which says little of a loosely held atom.", "The carriers' medians are weighted by the heat that each mode carries, and that of the free path needn't be the product of the other two. These medians follow whichever modes still carry the heat, so more scattering can raise them.", "The carriers' speed along a direction is only its part that way, and the figures that name no direction are of the mean.", "Branches are counted from the lowest at each wavevector.", "The phonons' mesh has 1,350 wavevectors, and a listed mode's share of the heat is that of all its equivalent wavevectors together. The modes nearest Γ also stand for the longer waves that the mesh misses, so their shares, and those of the lowest frequencies, depend on the mesh. The four-phonon rates are sampled at random, so the lifetime and share of a mode that is scattered mostly that way can be far off.", "Tunnelling between branches is in the conductivity, and is left out of the shares of the heat and of the medians.", "An element's sites are numbered in the order in which the structure lists them.", "Wavevectors q are in the reciprocal axes of the conventional cell.", "The vibrations are calculated without spin–orbit coupling, which can shift them with such heavy atoms.", "The remaining notes are on the crystal's structure and ground state.", "The ground state's two gaps alone don't show whether spin–orbit coupling has inverted the bands.", "Without spin–orbit coupling, the gap in r²SCAN+rVV10 of a compound of Pb, Bi or Po can be far wider than the real one, as it is in PbTe and Bi₂Te₃.", "With spin–orbit coupling a gap in r²SCAN+rVV10 is usually too narrow, unless the bands are inverted, so it needn't be nearer the real one than the gap without."], "caution": "Some of these results are doubtful; see the notes after them.", "values": {"conductivity_W_per_m_K": 1.3, "conductivity_by_axis_W_per_m_K": {"a": 1.6, "b": 1.6, "c": 0.71}, "isotopically_pure_conductivity_W_per_m_K": 1.3, "conductivity_in_100_nm_grains_W_per_m_K": 1.0, "conductivity_by_axis_within_one_100_nm_grain_W_per_m_K": {"a": 1.3, "b": 1.3, "c": 0.46}, "frequency_below_which_heat_is_carried_in_100_nm_grains_cm-1": {"50%": 47, "90%": 206}, "percent_of_heat_by_the_lowest_three_branches_in_100_nm_grains": 57, "lattice_thermal_diffusivity_mm2_per_s": 0.94, "isochoric_heat_capacity_MJ_per_m3_K": 1.42, "heat_carriers": {"median_free_path_nm": 18, "median_speed_km_per_s": 2.1, "median_lifetime_ps": 7.8, "percent_of_heat_capacity_that_carries_half_the_heat": 0.82}, "heat_carriers_along_the_best_direction": {"median_speed_km_per_s": 1.9, "median_lifetime_ps": 5.8, "percent_of_heat_capacity_that_carries_half_the_heat": 0.72}, "heat_carriers_along_the_worst_direction": {"median_speed_km_per_s": 1.6, "median_lifetime_ps": 17, "percent_of_heat_capacity_that_carries_half_the_heat": 0.09}, "frequency_below_which_heat_is_carried_cm-1": {"50%": 35, "90%": 183}, "percent_of_heat_by_frequency_cm-1": {"0 to 25": 31, "25 to 50": 33, "50 to 75": 12, "75 to 100": 5, "100 to 125": 2, "125 to 150": 3, "150 to 175": 3, "175 to 200": 3, "200 to 225": 3, "225 to 250": 1, "over 250": 4}, "percent_of_heat_by_branch": {"1": 26, "2": 22, "3": 19, "4": 3, "5": 5, "6": 1, "7 to 21": 22}, "modes_that_carry_the_most_heat": [{"branch": 1, "at": "q = (1/15, 0, 0)", "equivalent_wavevectors": 4, "frequency_cm-1": 10, "speed_km_per_s": 2.1, "lifetime_ps": 180, "percent_of_heat": 6.5}, {"branch": 3, "at": "q = (1/15, 0, 0)", "equivalent_wavevectors": 4, "frequency_cm-1": 19, "speed_km_per_s": 3.9, "lifetime_ps": 32, "percent_of_heat": 4.0}, {"branch": 3, "at": "q = (1/15, 0, 1/3)", "equivalent_wavevectors": 8, "frequency_cm-1": 28, "speed_km_per_s": 3.4, "lifetime_ps": 14, "percent_of_heat": 3.0}, {"branch": 2, "at": "q = (1/15, 0, 1/3)", "equivalent_wavevectors": 8, "frequency_cm-1": 19, "speed_km_per_s": 2.6, "lifetime_ps": 19, "percent_of_heat": 2.3}, {"branch": 1, "at": "q = (0, 0, 1/3)", "equivalent_wavevectors": 2, "frequency_cm-1": 12, "speed_km_per_s": 1.9, "lifetime_ps": 110, "percent_of_heat": 2.3}, {"branch": 2, "at": "q = (0, 0, 1/3)", "equivalent_wavevectors": 2, "frequency_cm-1": 12, "speed_km_per_s": 1.9, "lifetime_ps": 110, "percent_of_heat": 2.3}, {"branch": 1, "at": "q = (1/15, 1/15, 0)", "equivalent_wavevectors": 4, "frequency_cm-1": 14, "speed_km_per_s": 2.1, "lifetime_ps": 65, "percent_of_heat": 2.2}, {"branch": 1, "at": "q = (1/15, 0, 1/3)", "equivalent_wavevectors": 8, "frequency_cm-1": 18, "speed_km_per_s": 2.2, "lifetime_ps": 22, "percent_of_heat": 1.9}], "heat_capacity_weighted_anharmonic_linewidth_percent_of_frequency": 6.7, "that_linewidth_without_four_phonon_scattering_percent": 4.4, "cubic_forces_at_classical_thermal_displacements_percent_of_harmonic": 23, "four_phonon_percent_of_heat_carrying_phonons_scattering": 18, "tunnelling_percent_of_conductivity": 11}, "structure": {"cell": {"a": 4.805, "c": 17.483}, "sites": [["Ba", "2a", 0, 0, 0], ["Ba", "2a", 0, 0, 0.3368], ["Ca", "4b", 0, 0.5, 0.1577], ["Bi", "2a", 0, 0, 0.7905], ["As", "2a", 0, 0, 0.5391], ["O", "2a", 0, 0, 0.1545]], "relaxed_in": "r²SCAN+rVV10", "starting_structure": "a calculated one from the Open Quantum Materials Database"}, "ground_state": {"method": "r²SCAN+rVV10", "program": "dft", "energy_above_hull_meV_per_atom": 13, "magnetic_order": "none"}, "notes_on_the_results": {"notes": ["The conductivity would be 24% higher without four-phonon scattering, and 1% lower in the relaxation-time approximation.", "Our own correction for the longest sound waves, which phono3py's mesh samples poorly, gives 11% of the conductivity.", "The grains' walls are taken to scatter every phonon. The conductivity in grains includes 0.15 W/(m K) of tunnelling, which was calculated again with the walls' scattering added to the modes' widths. The values by axis within one grain include tunnelling.", "Tunnelling isn't calculated again for the mean values without four-phonon scattering and with one isotope of each element, but is held at 0.15 W/(m K).", "By the fitted force constants, the lowest optical mode at Γ is 58 cm⁻¹, moving the atoms mostly perpendicular to c, with 59% of its kinetic energy on Ba (50% on Ba1) and 31% on Bi; and the lowest mode of the waves that double the cell, at the zone-boundary point q = (0, 0, 1), is 28 cm⁻¹, moving the atoms mostly perpendicular to c, with 42% of its kinetic energy on Bi, 32% on Ba (18% on Ba2 and 14% on Ba1), 13% on Ca and 10% on As. Under 40 cm⁻¹ the fit can be off by tens of cm⁻¹, and can hide a weak instability. A mode can be low because its atoms are heavy, so these shares needn't show which atom is held most loosely.", "At 600 K its phonons are strongly damped. Heat then also shifts their frequencies, which is left out, and can change the value by a third or more.", "A separate calculation of its harmonic spectrum, by frozen waves, found no imaginary mode at its own wavevectors."]}, "run_times": {"this_property": ["Drawing of randomly displaced supercells: 1 s on 4 vCPUs (Intel Xeon).", "r²SCAN+rVV10 single point, 84 runs: from 7 s (21 atoms, 16 k-points) to 30 s (35 atoms, 3×3×3 k-mesh) on 16 vCPUs, summing to 16 min.", "r²SCAN+rVV10 single point, 68 runs: from 16 s (21 atoms, 12 k-points) to 28 s (28 atoms, 8 k-points) on 4 vCPUs (AMD EPYC), summing to 24 min.", "r²SCAN DFPT permittivity and Born charges with their ground state (7 atoms, 243 k-points, further k-points of its own for the field's response): 57 s on 16 vCPUs (AMD EPYC).", "phono3py and FourPhonon, phonon Boltzmann transport with three-phonon scattering and randomly sampled four-phonon processes, after a fit of force constants to given forces (7 atoms, 1,350 three-phonon q-points): 2.7 min on 16 vCPUs (Intel Xeon).", "Together these used 6.9 vCPU-hours."]}}